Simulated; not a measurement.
{"material": "Fm-3m NbC(100) on I4/mmm ZrAl₃(001)", "family": "joints between two conductors", "design": {"substrate": "ZrAl3", "film": "NbC", "fit": 1}, "method": "One abrupt interface between two stoichiometric slabs in vacuum, at 0 K, with the film strained to the substrate. Each crystal was relaxed beforehand in r²SCAN+rVV10 in VASP. The learned potential PET-MAD ranked its faces and endings, and with D3 chose the arrangement, and but for a ferromagnet set the film's thinning and inner displacements and each slab's far face, which DFT holds as they are. r²SCAN+rVV10 in our DFT code (PAW, 480 eV, dipole correction) relaxed up to 6 Å on each side of the interface, and the same atoms of each slab alone, for up to three pairs of endings. The values are those of the pair with the highest work of separation less what its two cuts cost in the potential.", "check_against_measurements": {"summary": "The works were compared with published values for 30 pairs. The 6 pairs of solid elements, whose values rest on estimated surface energies, were 0.27 J/m² off (root mean square), but the 24 of a metal on a carbide, nitride or boride, mostly measured as liquid drops and then raised by 28% (the median by which the solid metals' calculated surface energies exceed their liquids' measured surface tensions), were 1.3 J/m² too high on average, and their differences hardly beat predicting none (1.15 against 1.26 J/m²). The work functions of 41 faces, nearly all of elements, were 0.31 eV off, and 0.11 eV too low on average. Works between other compounds, and the distance, are unchecked. About a fifth of the library was added after this comparison: most of its magnets, ordered alloys and semimetals, every crystal of over 24 atoms, and those with Pr, Nd or a noble gas.", "properties": {"work of separation": {"bar": "missed, with an error in a change of 1.18 J/m², against a bar of 0.45 and 1.44 for predicting no change", "least_change_taken_as_resolved": "1.45 J/m²"}, "contact potential": {"bar": "missed, with an error in a change of 0.41 eV, against a bar of 0.30 and 0.82 for predicting no change", "least_change_taken_as_resolved": "0.45 eV"}}}, "warnings": ["Nothing tests whether the two crystals would react, or whether this interface could be grown. Other faces, endings or oxygen contents can give very different values."], "caution": "Some of these results are doubtful; see the notes after them.", "substrate": {"formula": "ZrAl3", "space_group": "I4/mmm", "lattice_lengths_A": [3.994, 3.994, 17.179], "face": "(001)", "cells_in_the_ending": 1, "outer_planes_before_relaxing": "ZrAl, Al₂ at 2.2 Å", "bare_work_function_eV": 4.26}, "film": {"formula": "NbC", "space_group": "Fm-3m", "lattice_lengths_A": [4.475, 4.475, 4.475], "face": "(100)", "cells_in_the_ending": 1, "outer_planes_before_relaxing": "NbC, NbC at 2.2 Å", "bare_work_function_eV": 3.64}, "fit": "8 cells of NbC(100) on 5 of ZrAl₃(001), with [010] along [2-10], in 79.8 Å² and 176 atoms; the film is strained by −0.2% and −0.2% in the plane and +0.3% along its normal", "values": {"work_of_separation_J_per_m2": 2.18, "shortest_distance_across_A": 2.12, "contact_potential_eV": -0.61}, "standard_errors": {}, "definitions": {"work_of_separation_J_per_m2": "The energy to part the interface into two relaxed slabs, with the film still strained.", "shortest_distance_across_A": "The shortest distance between an atom of the substrate and one of the film.", "contact_potential_eV": "The film's work function less the substrate's, on the bare faces that join."}, "search": ["the learned potential PET-MAD, with D3's dispersion, relaxed 32 placings of 2 pairs of endings, and has a work of separation of 2.38 J/m² for this one", "ZrAl₃ ends, before relaxing and in one cell of its face, in ZrAl, Al₂ at 2.2 Å", "NbC ends, before relaxing and in one cell of its face, in NbC, NbC at 2.2 Å"], "other_endings": ["in the same DFT with ZrAl₃ ending in Al₂, ZrAl at 2.2 Å, which ranks 0.25 J/m² behind: contact potential −0.60 eV and work of separation 1.91 J/m²"], "bonding": "shortest distance across 2.12 Å (C–Al, the film's atom first); contacts within 1.17 times their covalent radii and 0.7 Å of both atoms' shortest: C–Al 1.3 per nm² at 2.12 Å, C–Zr 6.3 per nm² at 2.27–2.55 Å, Nb–Al 5.0 per nm² at 2.85–2.86 Å, Nb–Zr 6.3 per nm² at 2.86–3.25 Å", "structure": {"cell_A": [[3.994, 7.988, 0.0], [-7.988, 3.994, 0.0], [0.0, 0.0, 43.2]], "symbols": "Al Al Al Zr Al Al Zr Al Al Al Al Zr Al Al Zr Al Al Al Al Zr Al Al Zr Al Al Al Al Zr Al Al Zr Al Al Al Al Zr Al Al Zr Al Al Al Al Zr Al Al Zr Al Al Al Al Zr Al Al Zr Al Al Al Al Zr Al Al Zr Al Al Al Al Zr Al Al Zr Al Al Al Al Zr Al Al Zr Al Nb C Nb C Nb C Nb C Nb C Nb C Nb C Nb C Nb C Nb C Nb C Nb C Nb C Nb C Nb C Nb C Nb C Nb C Nb C Nb C Nb C Nb C Nb C Nb C Nb C Nb C Nb C Nb C Nb C Nb C Nb C Nb C Nb C Nb C Nb C Nb C Nb C Nb C Nb C Nb C Nb C Nb C Nb C Nb C Nb C Nb C Nb C Nb C", "substrate_atoms": 80, "positions_from_the_learned_potential_A": [[-2.0, 7.99, 7.36], [-0.01, 5.99, 7.36], [-4.0, 3.99, 9.47], [-2.0, 5.99, 9.56], [-0.0, 5.99, 11.6], [-2.0, 7.99, 11.59], [-2.0, 5.99, 13.61], [-0.0, 7.99, 13.73], [-0.0, 5.99, 15.87], [-2.0, 7.99, 15.87], [-2.0, 5.98, 17.95], [0.0, 7.99, 18.1], [-2.0, 4.0, 20.12], [-4.02, 5.95, 20.17], [-4.04, 3.81, 22.23], [-2.01, 5.92, 22.01], [-5.99, 3.99, 7.36], [-0.01, 9.98, 7.36], [-4.0, 7.99, 9.47], [-2.0, 9.98, 9.56], [-0.0, 9.98, 11.6], [-5.99, 3.99, 11.59], [-2.0, 9.98, 13.61], [-3.99, 3.99, 13.73], [-0.0, 9.98, 15.87], [-5.99, 3.99, 15.87], [-2.01, 9.99, 17.95], [-4.01, 4.0, 18.12], [-1.99, 7.96, 20.11], [-4.0, 9.99, 20.12], [-3.81, 7.94, 22.23], [-2.07, 10.01, 22.02], [1.99, 3.99, 7.36], [-4.0, 5.99, 7.36], [3.99, 7.99, 9.47], [-5.99, 5.99, 9.56], [-4.0, 5.99, 11.6], [1.99, 3.99, 11.59], [-5.99, 5.99, 13.61], [-3.99, 7.99, 13.73], [-3.99, 5.99, 15.87], [2.0, 3.99, 15.87], [-5.99, 5.99, 17.94], [-4.0, 7.97, 18.12], [-6.03, 4.02, 20.17], [0.03, 2.04, 20.17], [3.81, 8.04, 22.23], [-5.99, 5.99, 22.57], [1.99, 7.99, 7.36], [-4.0, 9.98, 7.36], [-0.01, 3.99, 9.47], [1.99, 5.99, 9.56], [-4.0, 9.98, 11.6], [1.99, 7.99, 11.59], [2.0, 5.99, 13.61], [3.99, 7.99, 13.73], [-3.99, 9.98, 15.87], [2.0, 7.99, 15.87], [2.01, 5.99, 17.95], [0.01, 0.02, 18.12], [-5.95, 7.96, 20.17], [0.03, 6.0, 20.11], [0.05, 4.18, 22.23], [2.07, 5.97, 22.01], [-2.0, 3.99, 7.36], [-0.01, 2.0, 7.36], [-0.01, 7.99, 9.47], [-2.0, 2.0, 9.56], [-0.0, 2.0, 11.6], [-2.0, 3.99, 11.59], [-2.0, 2.0, 13.61], [-0.0, 3.99, 13.73], [-0.0, 2.0, 15.87], [-2.0, 3.99, 15.87], [-2.0, 2.01, 17.96], [0.02, 3.99, 18.12], [1.99, 8.02, 20.11], [-0.03, 9.98, 20.11], [0.0, 7.99, 22.22], [-1.98, 2.07, 22.01], [-5.98, 5.99, 35.62], [0.01, 3.0, 35.84], [0.01, 3.0, 33.5], [-5.98, 5.99, 33.55], [-5.98, 5.99, 31.3], [0.01, 2.99, 31.3], [-0.01, 2.99, 29.03], [-5.99, 5.99, 29.1], [-5.99, 5.99, 26.9], [-0.01, 2.96, 26.85], [-0.02, 2.83, 24.74], [-5.99, 5.99, 24.68], [-3.98, 9.99, 35.62], [2.01, 6.99, 35.84], [2.0, 6.99, 33.5], [-3.99, 9.98, 33.55], [-3.99, 9.98, 31.3], [2.0, 6.99, 31.3], [1.99, 7.0, 29.01], [-3.99, 9.98, 29.02], [-3.99, 9.99, 26.77], [1.98, 6.95, 26.81], [2.02, 6.98, 24.65], [-3.99, 9.99, 24.27], [-4.98, 3.0, 35.62], [-6.98, 3.99, 35.84], [-6.98, 3.99, 33.5], [-4.98, 2.99, 33.55], [-4.99, 2.99, 31.3], [-6.98, 3.99, 31.3], [-6.98, 3.98, 29.03], [-4.98, 2.99, 29.05], [-4.92, 2.99, 26.79], [-6.95, 3.97, 26.85], [-6.82, 3.96, 24.74], [-4.89, 3.04, 24.45], [-1.99, 4.0, 35.62], [-3.98, 4.99, 35.84], [-3.99, 4.99, 33.5], [-1.99, 3.99, 33.55], [-1.99, 3.99, 31.3], [-3.99, 4.99, 31.3], [-3.98, 5.0, 29.03], [-2.0, 3.99, 29.02], [-2.0, 3.99, 26.77], [-3.97, 5.03, 26.85], [-3.96, 5.16, 24.73], [-1.99, 3.99, 24.26], [-2.99, 6.99, 35.62], [-4.98, 7.99, 35.84], [-4.99, 7.99, 33.5], [-2.99, 6.99, 33.55], [-2.99, 6.99, 31.3], [-4.99, 7.99, 31.3], [-4.99, 7.99, 29.03], [-2.99, 6.99, 29.05], [-2.99, 7.06, 26.79], [-5.03, 8.01, 26.85], [-5.15, 8.02, 24.74], [-3.04, 7.08, 24.45], [0.01, 7.99, 35.62], [-1.99, 8.99, 35.84], [-1.99, 8.99, 33.5], [0.01, 7.99, 33.55], [0.01, 7.99, 31.3], [-1.99, 8.99, 31.3], [-1.99, 8.98, 29.02], [0.0, 7.99, 29.04], [0.0, 7.99, 26.75], [-1.98, 9.02, 26.81], [-2.01, 8.99, 24.65], [0.01, 7.99, 24.5], [-0.99, 1.0, 35.62], [-2.99, 2.0, 35.84], [-2.99, 2.0, 33.5], [-0.99, 1.0, 33.55], [-0.99, 1.0, 31.3], [-2.99, 2.0, 31.3], [-2.99, 2.0, 29.01], [-0.99, 0.98, 29.05], [-1.0, 0.93, 26.79], [-2.95, 1.98, 26.81], [-2.98, 2.01, 24.65], [-0.94, 0.9, 24.45], [1.01, 5.0, 35.62], [-0.99, 5.99, 35.84], [-0.99, 5.99, 33.5], [1.01, 4.99, 33.55], [1.01, 4.99, 31.3], [-0.99, 5.99, 31.3], [-0.99, 5.99, 29.01], [1.0, 4.98, 29.05], [0.93, 5.0, 26.79], [-1.03, 6.01, 26.8], [-1.0, 5.98, 24.65], [0.91, 4.94, 24.45]], "relaxed_positions_A": [[-2.0, 7.99, 7.36], [-0.01, 5.99, 7.36], [-4.0, 3.99, 9.47], [-2.0, 5.99, 9.56], [-0.0, 5.99, 11.6], [-2.0, 7.99, 11.59], [-2.0, 5.99, 13.61], [0.0, 7.99, 13.73], [0.0, 5.99, 15.87], [-2.0, 7.99, 15.87], [-2.0, 5.98, 18.0], [-0.0, 7.99, 18.11], [-2.0, 3.99, 20.14], [-4.02, 5.95, 20.18], [-4.05, 3.85, 22.24], [-2.02, 5.93, 22.09], [-5.99, 3.99, 7.36], [-0.01, 9.98, 7.36], [-4.0, 7.99, 9.47], [-2.0, 9.98, 9.56], [-0.0, 9.98, 11.6], [-5.99, 3.99, 11.59], [-2.0, 9.98, 13.61], [-3.99, 3.99, 13.73], [0.0, 9.98, 15.87], [-5.99, 3.99, 15.87], [-2.0, 9.98, 18.0], [-4.01, 4.0, 18.13], [-1.99, 7.96, 20.14], [-3.99, 9.99, 20.14], [-3.85, 7.93, 22.24], [-2.06, 10.01, 22.09], [1.99, 3.99, 7.36], [-4.0, 5.99, 7.36], [3.99, 7.99, 9.47], [-5.99, 5.99, 9.56], [-4.0, 5.99, 11.6], [1.99, 3.99, 11.59], [-5.99, 5.99, 13.61], [-3.99, 7.99, 13.73], [-3.99, 5.99, 15.87], [2.0, 3.99, 15.87], [-5.99, 5.99, 17.97], [-4.0, 7.98, 18.13], [-6.03, 4.02, 20.18], [0.03, 2.04, 20.17], [3.85, 8.04, 22.24], [-5.99, 5.99, 22.61], [1.99, 7.99, 7.36], [-4.0, 9.98, 7.36], [-0.01, 3.99, 9.47], [1.99, 5.99, 9.56], [-4.0, 9.98, 11.6], [1.99, 7.99, 11.59], [2.0, 5.99, 13.61], [3.99, 7.99, 13.73], [-3.99, 9.98, 15.87], [2.0, 7.99, 15.87], [2.0, 5.99, 18.01], [0.01, 0.01, 18.13], [-5.95, 7.96, 20.18], [0.03, 6.0, 20.14], [0.05, 4.13, 22.24], [2.06, 5.97, 22.08], [-2.0, 3.99, 7.36], [-0.01, 2.0, 7.36], [-0.01, 7.99, 9.47], [-2.0, 2.0, 9.56], [-0.0, 2.0, 11.6], [-2.0, 3.99, 11.59], [-2.0, 2.0, 13.61], [0.0, 3.99, 13.73], [0.0, 2.0, 15.87], [-2.0, 3.99, 15.87], [-2.0, 2.0, 18.0], [0.01, 3.99, 18.13], [1.99, 8.02, 20.14], [-0.03, 9.98, 20.14], [0.0, 7.99, 22.3], [-1.97, 2.06, 22.08], [-5.98, 5.99, 35.72], [0.01, 2.99, 35.94], [0.0, 2.99, 33.59], [-5.99, 5.99, 33.65], [-5.99, 5.99, 31.4], [0.0, 2.99, 31.4], [0.0, 2.98, 29.12], [-5.99, 5.99, 29.18], [-5.99, 5.99, 26.95], [-0.01, 2.98, 26.92], [-0.03, 2.83, 24.79], [-5.99, 5.99, 24.74], [-3.99, 9.99, 35.72], [2.0, 6.99, 35.94], [2.0, 6.99, 33.59], [-3.99, 9.98, 33.65], [-3.99, 9.98, 31.4], [2.0, 6.99, 31.4], [2.0, 7.0, 29.09], [-3.99, 9.98, 29.14], [-3.99, 9.98, 26.91], [1.99, 6.98, 26.89], [2.05, 7.01, 24.74], [-3.99, 9.98, 24.41], [-4.99, 3.0, 35.72], [-6.98, 3.99, 35.94], [-6.99, 3.99, 33.59], [-4.99, 2.99, 33.65], [-4.99, 2.99, 31.4], [-6.99, 3.99, 31.4], [-6.98, 3.99, 29.12], [-4.98, 3.0, 29.15], [-4.95, 2.98, 26.9], [-6.98, 3.98, 26.92], [-6.83, 3.95, 24.79], [-4.92, 3.03, 24.49], [-1.99, 4.0, 35.72], [-3.99, 4.99, 35.94], [-3.99, 4.99, 33.59], [-1.99, 3.99, 33.65], [-1.99, 3.99, 31.4], [-3.99, 4.99, 31.4], [-3.99, 5.0, 29.12], [-1.99, 3.99, 29.14], [-1.99, 3.99, 26.91], [-3.98, 5.0, 26.92], [-3.95, 5.15, 24.79], [-1.99, 3.99, 24.41], [-2.99, 6.99, 35.72], [-4.99, 7.99, 35.94], [-4.99, 7.99, 33.59], [-2.99, 6.99, 33.65], [-2.99, 6.99, 31.4], [-4.99, 7.99, 31.4], [-5.0, 7.99, 29.12], [-3.0, 6.99, 29.15], [-2.98, 7.02, 26.9], [-5.0, 8.0, 26.92], [-5.15, 8.02, 24.79], [-3.03, 7.06, 24.49], [0.01, 7.99, 35.72], [-1.99, 8.98, 35.94], [-1.99, 8.98, 33.59], [0.0, 7.99, 33.65], [0.0, 7.99, 31.4], [-1.99, 8.98, 31.4], [-1.99, 8.97, 29.09], [0.0, 7.99, 29.14], [0.0, 7.99, 26.87], [-1.99, 8.99, 26.89], [-2.05, 8.96, 24.74], [0.0, 7.99, 24.57], [-0.99, 1.0, 35.72], [-2.99, 2.0, 35.94], [-2.99, 2.0, 33.59], [-0.99, 1.0, 33.65], [-1.0, 1.0, 31.4], [-2.99, 1.99, 31.4], [-3.0, 2.0, 29.09], [-0.99, 0.99, 29.15], [-1.01, 0.96, 26.9], [-2.99, 1.99, 26.89], [-3.02, 2.05, 24.74], [-0.96, 0.92, 24.49], [1.0, 4.99, 35.72], [-0.99, 5.99, 35.94], [-0.99, 5.99, 33.59], [1.0, 4.99, 33.65], [1.0, 4.99, 31.4], [-1.0, 5.99, 31.4], [-0.99, 5.99, 29.09], [1.0, 4.98, 29.15], [0.97, 5.0, 26.9], [-1.0, 6.0, 26.89], [-0.97, 5.94, 24.74], [0.93, 4.96, 24.49]], "largest_force_eV_per_A": 0.061}, "notes_on_the_results": {"known_limit": "Where a line on other endings gives only their values, their warnings weren't printed. Such an ending may have a field, charge in its bands, next to no gap or rearranged atoms, as about half of those in a test of junctions did. "}, "run_times": ["structure search with the learned potential PET-MAD and D3 (176 atoms): 314 s on 16 vCPUs (AMD EPYC).", "r²SCAN+rVV10 relaxation of a slab in our DFT code, 5 runs (80 to 176 atoms): 45 to 355 s each on 16 vCPUs (AMD EPYC, Intel Xeon).", "r²SCAN+rVV10 single point of a slab in our DFT code, 5 runs (80 to 176 atoms): 24 to 293 s each on 16 vCPUs (AMD EPYC, Intel Xeon)."]}